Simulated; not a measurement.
{"formula": "BiCoO(PO4)", "space_group": "P2_1/c", "property": "refractive index and optical absorption", "method": {"name": "r²SCAN+U by independent particles, moved to HSE06's gap, without excitons, local fields, phonons or spin–orbit coupling", "program": "dft", "known_error": "We have no test on magnets, and in our tests on 54 other crystals with direct gaps over 1.2 eV, it missed the refractive index measured below the gap by 3% on average."}, "notes": ["In a magnet one shift for all transitions is crude, and those within an ion's own shell, which colour many such crystals, are missing. If p, d or f levels of Bi form a band edge, spin–orbit coupling mixes them, which can brighten a weak or forbidden transition, though not one that parity forbids, and can shrink the spread between polarisations.", "Spin–orbit coupling, which is left out, narrows the band gap by an estimated 0.41 eV, and may move the onsets by as much.", "The onsets share the error of HSE06's gap. In our tests on 44 magnetic insulators of 3d metals, HSE06 missed the measured gap, mostly an edge of absorption, by 0.7 eV on average, and was usually too wide.", "The remaining notes are on the crystal's structure and ground state.", "In our tests on oxides, the gap in r²SCAN with a U missed measured ones by 0.5 eV on average, and was about as often too wide as too narrow.", "With spin–orbit coupling a gap in r²SCAN+U is usually too narrow, so it needn't be nearer the real one than the gap without.", "r²SCAN+U can choose the wrong magnetic order, or give one to a crystal that really has none."], "caution": "The crystal's structure or ground state is in some doubt; see the notes after the results.", "values": {"refractive_index_at_long_wavelengths": 1.94, "electronic_permittivity": 3.75, "refractive_index_at_589_nm": 1.98, "refractive_index_at_589_nm_by_polarisation": {"at 39° from c": 1.95, "along b": 1.99, "at 16° from a": 1.99}, "birefringence_at_long_wavelengths": 0.04, "birefringence_at_589_nm": 0.044, "abbe_number": 34, "onset_of_direct_absorption_at_1_per_μm_eV": 4.65, "onset_above_band_gap_eV": 0.07, "onset_of_direct_absorption_at_10_per_μm_eV": 5.4, "direct_absorption_at_589_nm_per_μm": 0, "efficiency_of_an_ideal_solar_cell_0.5_μm_thick_by_direct_absorption_percent": 0.0}, "structure": {"cell": {"a": 5.235, "b": 11.307, "c": 7.555, "beta": 113.29}, "sites": [["Bi", "4e", 0.075, 0.0992, 0.1902], ["Co", "4e", 0.4417, 0.0838, 0.817], ["P", "4e", 0.1892, 0.6513, 0.9765], ["O", "4e", 0.1287, 0.1723, 0.6114], ["O", "4e", 0.2388, 0.0222, 0.9843], ["O", "4e", 0.2706, 0.5821, 0.1666], ["O", "4e", 0.283, 0.5811, 0.8375], ["O", "4e", 0.3184, 0.7238, 0.5105]], "relaxed_in": "r²SCAN+U (U = 2.3 eV on Co)", "starting_structure": "a measured one from the Crystallography Open Database"}, "ground_state": {"method": "r²SCAN+U", "program": "dft", "energy_above_hull_meV_per_atom": 0, "magnetic_order": "antiferromagnetic"}, "notes_on_the_results": {"notes": ["Every transition is moved up by 0.88 eV, which makes the least direct gap 4.59 eV, as in HSE06. That is also its band gap.", "The transition across r²SCAN+U's least direct gap is forbidden or nearly so: its Kane energy 2|p|²/m is under 0.01 eV. The first transition at that point whose mean Kane energy is 1 eV or more lies 1.50 eV higher.", "Some polarisation reaches 1 per μm at 4.63 eV, and at 4.98 eV all of them do, a spread of 0.35 eV. The first polarisation lies at 21° from a and the last along b, 90° apart. In between, the strongest absorption falls back to 1.4 per μm, at 4.73 eV.", "Up to 12 eV, the mean ε₂, smoothed, has a peak of 5.2 at 7.6 eV.", "The remaining notes are on the crystal's structure and ground state.", "The ground state's band edges weren't searched for again with spin–orbit coupling, so its gap with that may be too wide."]}, "run_times": {"this_property": ["HSE06 single point with band energies (64 atoms, 6 k-points, bands at 2 k-points, spin-polarised): 2.0 min on 32 vCPUs (AMD EPYC).", "r²SCAN+U single point with independent-particle optics, 2 runs (64 atoms, 48 k-points, spin-polarised): 8.9 min (1 k-point for the optics, 146 empty bands) and 2.4 h (220 empty bands) on 16 vCPUs (AMD EPYC).", "Together these used 41 vCPU-hours."]}}